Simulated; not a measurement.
{"formula": "La3Cu4Au2", "space_group": "C2/m", "property": "Mössbauer parameters", "of": {"nucleus": "197Au"}, "method": {"name": "r²SCAN", "program": "dft", "known_error": "Those of linear gold(I) were 11 to 38% too small, and those of square-planar gold(III) up to 1.9 mm/s off, most of all where the measured one is near zero."}, "notes": ["Spin–orbit coupling is left out, which can move the gradients at and beside Au. In our tests it moved some heavy elements' by next to nothing, and Bi's in Bi₂Se₃ by over half.", "The line was fitted to shifts from −1.47 to +2.45 mm/s, so one outside that range may be further off."], "values": {"sites": {"Au": {"isomer_shift_mm_per_s": null, "quadrupole_splitting_mm_per_s": 3.17, "Vzz_1e21_V_per_m2": 29.8, "asymmetry": 0.14, "Vzz_axis": "at 89° to its shortest bond (to Cu)"}}}, "structure": {"cell": {"a": 10.956, "b": 4.413, "c": 8.617, "beta": 108.48}, "sites": [["La", "2a", 0, 0, 0], ["La", "4i", 0.3356, 0, 0.3303], ["Cu", "4i", 0.0532, 0, 0.3965], ["Cu", "4i", 0.2723, 0, 0.9509], ["Au", "4i", 0.3853, 0, 0.7228]], "relaxed_in": "r²SCAN", "starting_structure": "a calculated one from the Alexandria database"}, "ground_state": {"method": "r²SCAN", "program": "dft", "energy_above_hull_meV_per_atom": 17, "magnetic_order": "none"}, "notes_on_the_results": {"notes": ["The parameters are for atoms at rest. Velocities are for the γ ray of 77.3 keV. The splitting has the sign of eQVzz, for the ground level's tabulated quadrupole moment Q of +547 mb (Stone, IAEA, INDC(NDS)-0833, 2021).", "At Au the isomer shift comes out as +6.56 mm/s.", "By Löwdin's projections in the DFT code, Au's d orbitals hold 9.62 electrons, and dxy + dx²−y² − (dxz + dyz)/2 − dz² is −0.01, with z along the axis of Vzz. These counts move charge from anions to cations, so they compare only between sites with like neighbours, and to about 0.03 electron. A positive imbalance makes Vzz more positive, but uneven p orbitals, which aren't counted, often outweigh it.", "The isomer shift is against a source in Pt, from the density at the nucleus by a straight line that is fitted to the measured shifts of 12 sites. It misses those by nearly a fifth of their range, so the shift isn't given as a value."]}, "run_times": {"this_property": ["r²SCAN single point with electric field gradients (9 atoms, 2,304 k-points): 72 s on 16 vCPUs (Intel Xeon).", "r²SCAN single point with electric field gradients on a coarser k-mesh as a check (9 atoms, 972 k-points): 3.6 min on 4 vCPUs (Intel Xeon).", "r²SCAN single point (9 atoms, 480 k-points): 20 s on 16 vCPUs (AMD EPYC).", "Together these used 39 vCPU-minutes."]}}